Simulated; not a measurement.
{"formula": "LaPO4", "space_group": "P2_1/c", "property": "lattice thermal conductivity", "of": {"temperature_K": 600}, "method": {"name": "the phonons' Boltzmann equation with three-phonon, four-phonon and isotope scattering, and wave-like tunnelling between branches, on forces from r²SCAN", "program": "The DFT code, phono3py 4.13 and FourPhonon 1.3, with our own scripts for the force constants", "known_error": "In our test of r²SCAN near 300 K on 44 crystals that are bonded in three dimensions, it lay typically 13% above single crystals' measured values and 50% above polycrystals', and one in ten was off by a factor of 2."}, "notes": ["The conductivity is a mean over directions, for the perfect lattice as it is at 0 K, whether or not that survives to this temperature.", "The force constants were fitted to the forces in 70 randomly displaced supercells, with Born charges found by perturbation theory with r²SCAN.", "The strongest bonds set the cubic forces' share, which says little of a loosely held atom.", "The carriers' medians are weighted by the heat that each mode carries, and that of the free path needn't be the product of the other two. These medians follow whichever modes still carry the heat, so more scattering can raise them.", "Branches are counted from the lowest at each wavevector.", "The phonons' mesh has 245 wavevectors, and a listed mode's share of the heat is that of all its equivalent wavevectors together. The modes nearest Γ also stand for the longer waves that the mesh misses, so their shares, and those of the lowest frequencies, depend on the mesh. The four-phonon rates are sampled at random, so the lifetime and share of a mode that is scattered mostly that way can be far off.", "Tunnelling between branches is in the conductivity, and is left out of the shares of the heat and of the medians.", "The grains' walls are taken to scatter every phonon. The values by axis within one grain have the bulk crystal's tunnelling.", "Wavevectors q are in the reciprocal axes of the conventional cell.", "The remaining notes are on the crystal's structure and ground state.", "The gap in r²SCAN is typically 20 to 30% too narrow, by our tests."], "caution": "The crystal's structure or ground state is in some doubt; see the notes after the results.", "structure": {"cell": {"a": 6.511, "b": 7.097, "c": 8.299, "beta": 126.42}, "sites": [["La", "4e", 0.1818, 0.16, 0.2826], ["P", "4e", 0.3078, 0.6638, 0.1953], ["O", "4e", 0.1173, 0.6693, 0.6195], ["O", "4e", 0.1958, 0.5078, 0.2506], ["O", "4e", 0.3293, 0.6075, 0.0264], ["O", "4e", 0.4186, 0.215, 0.1291]], "relaxed_in": "r²SCAN", "starting_structure": "a measured one from the Crystallography Open Database"}, "values": {"conductivity_W_per_m_K": 2.0, "conductivity_by_axis_W_per_m_K": {"a": 2.4, "b": 1.8, "c": 2.1}, "principal_conductivities_W_per_m_K": [1.7, 1.8, 2.4], "isotopically_pure_conductivity_W_per_m_K": 2.0, "conductivity_in_100_nm_grains_W_per_m_K": 1.7, "conductivity_by_axis_within_one_100_nm_grain_W_per_m_K": {"a": 2.1, "b": 1.6, "c": 1.9}, "frequency_below_which_heat_is_carried_in_100_nm_grains_cm-1": {"50%": 68, "90%": 484}, "percent_of_heat_by_the_lowest_three_branches_in_100_nm_grains": 62, "lattice_thermal_diffusivity_mm2_per_s": 0.69, "isochoric_heat_capacity_MJ_per_m3_K": 2.82, "heat_carriers": {"median_free_path_nm": 8.4, "median_speed_km_per_s": 2.7, "median_lifetime_ps": 2.8, "percent_of_heat_capacity_that_carries_half_the_heat": 0.83}, "frequency_below_which_heat_is_carried_cm-1": {"50%": 63, "90%": 308}, "percent_of_heat_by_frequency_cm-1": {"0 to 100": 72, "100 to 200": 14, "200 to 300": 4, "300 to 400": 1, "400 to 500": 1, "500 to 600": 3, "600 to 700": 2, "over 700": 4}, "percent_of_heat_by_branch": {"1": 26, "2": 22, "3": 19, "4": 3, "5": 3, "6": 1, "7 to 72": 26}, "modes_that_carry_the_most_heat": [{"branch": 3, "at": "q = (1/7, 1/7, 0)", "equivalent_wavevectors": 4, "frequency_cm-1": 63, "speed_km_per_s": 5.3, "lifetime_ps": 4.3, "percent_of_heat": 2.9}, {"branch": 3, "at": "q = (1/7, 1/7, −1/5)", "equivalent_wavevectors": 4, "frequency_cm-1": 68, "speed_km_per_s": 5.7, "lifetime_ps": 3.7, "percent_of_heat": 2.7}, {"branch": 3, "at": "q = (1/7, 0, 0)", "equivalent_wavevectors": 2, "frequency_cm-1": 55, "speed_km_per_s": 6.0, "lifetime_ps": 5.1, "percent_of_heat": 2.7}, {"branch": 3, "at": "q = (1/7, 0, −1/5)", "equivalent_wavevectors": 2, "frequency_cm-1": 57, "speed_km_per_s": 6.4, "lifetime_ps": 4.7, "percent_of_heat": 2.7}, {"branch": 3, "at": "q = (0, 1/7, 0)", "equivalent_wavevectors": 2, "frequency_cm-1": 43, "speed_km_per_s": 6.1, "lifetime_ps": 6.5, "percent_of_heat": 2.6}, {"branch": 2, "at": "q = (0, 1/7, 0)", "equivalent_wavevectors": 2, "frequency_cm-1": 23, "speed_km_per_s": 3.4, "lifetime_ps": 20, "percent_of_heat": 2.4}, {"branch": 1, "at": "q = (0, 0, 1/5)", "equivalent_wavevectors": 2, "frequency_cm-1": 28, "speed_km_per_s": 2.7, "lifetime_ps": 21, "percent_of_heat": 2.3}, {"branch": 1, "at": "q = (0, 1/7, 1/5)", "equivalent_wavevectors": 4, "frequency_cm-1": 33, "speed_km_per_s": 2.8, "lifetime_ps": 13, "percent_of_heat": 2.3}], "heat_capacity_weighted_anharmonic_linewidth_percent_of_frequency": 3.6, "cubic_forces_at_classical_thermal_displacements_percent_of_harmonic": 19, "four_phonon_percent_of_heat_carrying_phonons_scattering": 15, "tunnelling_percent_of_conductivity": 24}, "ground_state": {"method": "r²SCAN", "program": "dft", "energy_above_hull_meV_per_atom": 0, "magnetic_order": "none"}, "notes_on_the_results": {"notes": ["The direction of the lowest principal value lies 13° from the normal to a and b.", "The conductivity would be 18% higher without four-phonon scattering, and unchanged in the relaxation-time approximation.", "Our own correction for the longest sound waves, which phono3py's mesh samples poorly, gives 12% of the conductivity.", "Tunnelling isn't calculated again for the mean values without four-phonon scattering, with one isotope of each element and in grains, but is held at 0.47 W/(m K).", "By the fitted force constants, the lowest optical mode at Γ is 87 cm⁻¹, with 80% of its kinetic energy on La and 15% on O; and the lowest mode of the waves that double the cell, at q = (0, 0, 1/2), is 57 cm⁻¹, with 68% of its kinetic energy on La and 23% on O.", "A separate calculation of its harmonic spectrum, by frozen waves, found no imaginary mode at its own wavevectors.", "The remaining notes are on the crystal's structure and ground state.", "Only estimates put some other structures of this formula higher, so one may still be lower. They rest partly on a stored DFT result in the DFT code's r²SCAN, and partly on structures that a learned potential relaxed, and DFT didn't."]}, "run_times": {"this_property": ["Drawing of randomly displaced supercells: 3 s on 4 vCPUs (Intel Xeon).", "r²SCAN single point, 50 runs: from 19 s (120 atoms, 2 k-points) to 7.8 min (120 atoms, 2×2×2 k-mesh) on 4 vCPUs, summing to 48 min.", "r²SCAN single point, 24 runs: from 7 s (72 atoms, 4 k-points) to 28 s (96 atoms, 4 k-points) on 16 vCPUs, summing to 6.3 min.", "r²SCAN DFPT permittivity and Born charges with their ground state (24 atoms, 36 k-points, further k-points of its own for the field's response): 9 s on 16 vCPUs (AMD EPYC).", "phono3py and FourPhonon, phonon Boltzmann transport with three-phonon scattering and randomly sampled four-phonon processes, after a fit of force constants to given forces (24 atoms, 245 three-phonon q-points): 7.2 min on 16 vCPUs (AMD EPYC).", "Together these used 6.8 vCPU-hours."]}}